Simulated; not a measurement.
{"formula": "Sc2TeO6", "space_group": "P321", "property": "band gap under pressure", "method": {"name": "r²SCAN, from cells of slightly less and more volume with the shape and atoms relaxed, at 0 K", "program": "dft", "known_error": "In our tests of r²SCAN on nine mostly stiff crystals without moments, the gap's dE/d ln V was on average 1.0 eV from the measured one and its dE/dP 7 meV per GPa, though a soft crystal's error per GPa can be many times that."}, "notes": ["The slopes leave out spin–orbit coupling, which can change them.", "The remaining notes are on the crystal's structure and ground state.", "The gap in r²SCAN is typically 20 to 30% too narrow, by our tests."], "structure": {"cell": {"a": 8.762, "c": 4.81}, "sites": [["Sc", "3e", 0.3708, 0, 0], ["Sc", "3f", 0.7064, 0, 0.5], ["Te", "1a", 0, 0, 0], ["Te", "2d", "1/3", "2/3", 0.4972], ["O", "6g", 0.0904, 0.2098, 0.2192], ["O", "6g", 0.1244, 0.5806, 0.2735], ["O", "6g", 0.2226, 0.4562, 0.7206]], "relaxed_in": "r²SCAN", "starting_structure": "a calculated one from the Materials Project"}, "values": {"gap_slope_with_pressure_meV_per_GPa": 21.5, "gap_slope_with_log_volume_eV": -3.61, "least_direct_gap_slope_with_log_volume_eV": -4.03, "hydrostatic_bulk_modulus_GPa": 168}, "ground_state": {"method": "r²SCAN", "program": "dft", "energy_above_hull_meV_per_atom": 0, "band_gap_eV": 3.72, "band_gap_with_spin_orbit_eV": 3.73, "magnetic_order": "none"}, "notes_on_the_results": {"notes": ["With 2% less and more volume (steps of 0.02 in ln V), and the shape and atoms relaxed, the pressure changes by +3.49 and −3.21 GPa, which is a bulk modulus of 168 GPa. Each 1% of volume changes a by 0.30% and c by 0.40%.", "The r²SCAN gap changes by +72 meV when squeezed and by −73 meV when stretched, so dE/d ln V is −3.61 eV and dE/dP is 21.5 meV per GPa.", "The least direct gap changes by +80 meV when squeezed and by −81 meV when stretched, so its dE/d ln V is −4.03 eV and its dE/dP is 24.1 meV per GPa."]}, "run_times": {"this_property": ["r²SCAN relaxation in a fixed cell, 5 runs (27 atoms, 180 k-points): from 22 s (3 steps) to 44 s (5 steps) on 16 vCPUs (AMD EPYC), summing to 2.8 min.", "r²SCAN single point with band energies, 3 runs (27 atoms, 36 k-points, bands at 14 k-points): 42 to 44 s each on 4 vCPUs (Intel Xeon), summing to 2.1 min.", "Together these used 53 vCPU-minutes."]}}